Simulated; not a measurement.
{"formula": "CuSnAsS4", "space_group": "Imma", "property": "Seebeck coefficient against doping and temperature", "of": {"carriers": "electrons"}, "method": {"name": "Boltzmann equation at a constant relaxation time, on r²SCAN's bands with spin–orbit coupling", "program": "The DFT code and BoltzTraP2 26.3.1", "known_error": "In our tests on 18 doped crystals with gaps under 1 eV in r²SCAN, it missed 76 measured coefficients by 24 μV/K in the median, and nine in ten by under 100."}, "notes": ["The undoped values hang on the gap, and the coefficient above all on the assumption that electrons and holes have the same relaxation time. At 300 K they hold only for a perfect crystal, since a real one's defects can outnumber so few carriers.", "Each mass is that of one parabolic band with as many electrons and the same conductivity or Seebeck coefficient. Those are of the electrons alone, and count the undoped crystal's own among them.", "The values without an axis are for grains of all orientations side by side.", "While one sign of carrier conducts, the coefficient depends on how the relaxation time changes with energy, and not on its length. The second set of values has scattering in proportion to the density of states, which in doped crystals missed measurements by more, nearly always falling short, and sometimes had the wrong sign.", "The highest power factor is sought among the dopings of 10¹⁷ to 10²¹ per cm³ that give the coefficient the carriers' own sign, and leave the Fermi level within 0.5 eV of the gap.", "Doping only moves the Fermi level in the static crystal's bands, which is crude at 10²¹ per cm³. Phonon drag and polarons are left out, and whether the crystal can be so doped or so heated isn't calculated.", "The remaining notes are on the crystal's structure and ground state.", "r²SCAN puts Cu's and Ag's filled d levels too high, so such a compound's gap is typically 0.6 to 1.1 eV too narrow, and can close."], "caution": "Some of these results are doubtful; see the notes after them.", "structure": {"cell": {"a": 7.319, "b": 7.501, "c": 10.314}, "sites": [["Cu", "4e", 0, 0.25, 0.634], ["Sn", "4a", 0, 0, 0], ["As", "4c", 0.25, 0.25, 0.25], ["S", "8h", 0, 0.0071, 0.2481], ["S", "8i", 0.2452, 0.25, 0.9989]], "relaxed_in": "r²SCAN", "starting_structure": "a calculated one from the Alexandria database"}, "values": {"net_doping_per_cm3": [1e+18, 1e+19, 1e+20, 1e+21], "seebeck_coefficient_microvolt_per_K": {"300 K": [-374, -216, -117, -22], "600 K": [-121, -249, -179, -44], "900 K": [-95, -126, -196, -65]}, "seebeck_coefficient_with_scattering_by_density_of_states_microvolt_per_K": {"300 K": [-271, -89, -63, -8], "600 K": [-236, -200, -108, -17], "900 K": [-194, -190, -146, -26]}, "seebeck_coefficient_by_axis_microvolt_per_K": {"a": {"300 K": [-359, -200, -108, -22], "600 K": [-65, -216, -171, -45], "900 K": [-54, -89, -185, -67]}, "b": {"300 K": [-362, -220, -134, -23], "600 K": [-52, -231, -192, -46], "900 K": [-49, -87, -198, -66]}, "c": {"300 K": [-402, -233, -113, -21], "600 K": [-267, -302, -178, -43], "900 K": [-192, -208, -205, -63]}}, "conductivity_over_relaxation_time_1e18_per_ohm_m_s": {"300 K": [0.077, 0.66, 5.2, 48], "600 K": [0.49, 0.77, 5.3, 47], "900 K": [2.3, 2.5, 5.7, 45]}, "conductivity_over_relaxation_time_by_axis_1e18_per_ohm_m_s": {"a": {"300 K": [0.1, 0.85, 5.6, 48], "600 K": [0.61, 0.9, 5.6, 47], "900 K": [2.7, 2.8, 6.0, 46]}, "b": {"300 K": [0.056, 0.45, 4.1, 45], "600 K": [0.43, 0.62, 4.4, 44], "900 K": [2.1, 2.2, 4.9, 42]}, "c": {"300 K": [0.074, 0.69, 5.8, 51], "600 K": [0.44, 0.79, 5.8, 49], "900 K": [2.1, 2.3, 6.1, 48]}}, "undoped_seebeck_coefficient_microvolt_per_K": {"300 K": -174, "600 K": -94, "900 K": -91}, "undoped_seebeck_coefficient_with_scattering_by_density_of_states_microvolt_per_K": {"300 K": -460, "600 K": -239, "900 K": -194}, "undoped_seebeck_coefficient_by_axis_microvolt_per_K": {"a": {"300 K": -111, "600 K": -36, "900 K": -50}, "b": {"300 K": -50, "600 K": -20, "900 K": -44}, "c": {"300 K": -418, "600 K": -254, "900 K": -190}}, "undoped_conductivity_over_relaxation_time_1e18_per_ohm_m_s": {"300 K": 0.0096, "600 K": 0.48, "900 K": 2.3}, "undoped_conductivity_over_relaxation_time_by_axis_1e18_per_ohm_m_s": {"a": {"300 K": 0.014, "600 K": 0.6, "900 K": 2.7}, "b": {"300 K": 0.0079, "600 K": 0.42, "900 K": 2.1}, "c": {"300 K": 0.0075, "600 K": 0.41, "900 K": 2.1}}, "undoped_carriers_of_each_sign_per_cm3": {"300 K": 8.8e+16, "600 K": 5.8e+18, "900 K": 3.1e+19}, "fermi_level_above_the_conduction_band_bottom_eV": {"300 K": [-0.04, 0.03, 0.12, 0.45], "600 K": [-0.07, -0.04, 0.1, 0.45], "900 K": [-0.05, -0.04, 0.07, 0.43]}, "conductivity_mass_in_electron_masses": {"300 K": [0.37, 0.42, 0.54, 0.59], "600 K": [0.5, 0.5, 0.54, 0.6], "900 K": [0.54, 0.54, 0.55, 0.62]}, "seebeck_mass_in_electron_masses": {"300 K": [0.41, 0.51, 0.94, 0.74], "600 K": [0.75, 0.77, 0.87, 0.74], "900 K": [0.82, 0.83, 0.84, 0.74]}, "highest_power_factor_over_relaxation_time_1e10_W_per_m_K2_s": {"300 K": 7.1, "600 K": 18, "900 K": 29}, "doping_at_that_power_factor_per_cm3": {"300 K": 1e+20, "600 K": 2e+20, "900 K": 3e+20}, "seebeck_coefficient_at_that_power_factor_microvolt_per_K": {"300 K": -108, "600 K": -140, "900 K": -139}, "gap_of_these_bands_eV": 0.29}, "ground_state": {"method": "r²SCAN", "program": "dft", "energy_above_hull_meV_per_atom": 60, "magnetic_order": "none"}, "notes_on_the_results": {"notes": ["The undoped crystal's own electrons and holes change the coefficient by 10 μV/K or more up to 10¹⁹ per cm³ at 600 K and up to 10²⁰ at 900 K, and the second set's often at heavier doping and lower temperature too. Those values hang on the gap, and on giving electrons and holes the same relaxation time. r²SCAN usually makes a gap too narrow. HSE06 gives these bands a gap of 0.66 eV.", "The bands have a gap of 0.29 eV, against a gap of 0.29 eV without spin–orbit coupling.", "Within 0.3 eV of their bottom, the conduction bands have minima at Γ (one valley) and at a point near k = (0, 0.07, 0) (2 valleys, 0.08 eV higher). Here k is in the reciprocal axes of the conventional cell. Valleys with a barrier of under 15 meV between them count as one. Where two bands cross, the interpolation can make the crossing look like a valley.", "The sums count the calculated bands' states within 1.2 eV of the band edges, with BoltzTraP2's limit on the Fermi function's argument (fd._FD_XMAX) set to 60. For the second set, our script finds the mean squared velocity at each energy in bins of 0.005 meV, on up to eight randomly shifted k-meshes.", "BoltzTraP2 interpolated the bands from 340 k-points that symmetry leaves distinct, and misses further points near the edges by about 2 meV. As a check, the sums were repeated with those further points in the interpolation, and on a coarser mesh of the interpolated bands, each time with other random shifts. That changes the given tables of Seebeck coefficients and conductivities by 5% or less, with a coefficient's size taken as at least 86 μV/K and at most 500."]}, "run_times": {"this_property": ["r²SCAN+SOC single point with band energies, 4 runs (14 atoms, 4×4×4 k-mesh): from 10 s (bands at 5 k-points) to 2.3 min (bands at 200 k-points) on 16 vCPUs (Intel Xeon), summing to 4.5 min.", "BoltzTraP2, band interpolation and Boltzmann transport, 3 runs (14 atoms, 9 bands): from 17 s to 36 s (both of those: 340 irreducible k-points) on 4 vCPUs (AMD EPYC), summing to 76 s.", "BoltzTraP2, band interpolation and search for valleys (14 atoms, 9 bands, 340 irreducible k-points): 7 s on 4 vCPUs (AMD EPYC).", "Together these used 77 vCPU-minutes."]}}